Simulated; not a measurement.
{"formula": "Pr2Te4O11", "space_group": "C2/c", "property": "the gap in a hybrid made for molecules, with unscreened exchange at long range", "method": {"name": "a long-range corrected hybrid, starting from the crystal as relaxed in r²SCAN", "program": "dft", "settings": {"hybrid": "CAM-B3LYP"}, "run_in": "CAM-B3LYP", "as_run": ["The DFT code calculated the crystal as relaxed in r²SCAN, with no atom moved, in CAM-B3LYP, which has 19% exact exchange at short range and 65% at long range, with parameters fitted to molecules."], "in_general": "CAM-B3LYP (Yanai et al., 2004) and LC-ωPBE (Vydrov and Scuseria, 2006) lack a crystal's screening. Spin–orbit coupling and zero-point motion are left out. Allowing for those, in our tests CAM-B3LYP's gaps were 1 to 3 eV too wide in semiconductors and main-group oxides, and LC-ωPBE's 4 to 5, reaching 5 and 7 with partly filled d shells. CAM-B3LYP was within about 1 eV in alkali halides and alkaline-earth fluorides. The DFT code gives the levels and the moments. Our own scripts find the band edges, taking levels between the k-mesh's points from a like hybrid of shorter range.", "caveats": ["The 4f electrons of Pr are held in the core, so these bands lack their levels, some of which may really lie inside a gap.", "Our PAW files hold the 4f electrons of Pr in the core, as those of a trivalent ion, so its 4f moments and levels are left out unless a method treats that shell by name."]}, "notes": ["The DFT code calculated the crystal as relaxed in r²SCAN, with no atom moved, in CAM-B3LYP, which has 19% exact exchange at short range and 65% at long range, with parameters fitted to molecules.", "The 4f electrons of Pr are held in the core, so these bands lack their levels, some of which may really lie inside a gap."], "values": {"band_gap_by_CAM-B3LYP_in_eV": 7.7}, "structure": {"cell": {"a": 12.756, "b": 5.283, "c": 16.475, "beta": 105.44}, "sites": [["Pr", "8f", 0.1178, 0.2449, 0.0375], ["Te", "8f", 0.1184, 0.2261, 0.7011], ["Te", "8f", 0.1319, 0.2205, 0.3727], ["O", "4e", 0, 0.6522, 0.25], ["O", "8f", 0.0255, 0.0953, 0.6008], ["O", "8f", 0.0734, 0.3765, 0.4531], ["O", "8f", 0.1456, 0.45, 0.1716], ["O", "8f", 0.2073, 0.0389, 0.9421], ["O", "8f", 0.2515, 0.4312, 0.3727]], "relaxed_in": "r²SCAN", "starting_structure": "a measured one from the Crystallography Open Database"}, "notes_on_the_results": {"notes": ["Band gap (CAM-B3LYP): 7.70 eV, indirect, from Γ to a point near k = (0, 0.57, 0). The least direct gap is 7.88 eV, at a point near k = (1, 0.34, 0). r²SCAN's own gap is 3.84 eV, and its least direct gap is 4.04 eV. Here k is in the reciprocal axes of the conventional cell."]}, "run_times": {"this_calculation": ["CAM-B3LYP single point (34 atoms, 15 k-points): 7.0 min on 16 vCPUs (Intel Xeon).", "The DFT code, double-range-separated hybrid single point with band energies (34 atoms, 15 k-points, bands at 10 k-points): 16 min on 16 vCPUs (Intel Xeon).", "Together these used 6.2 vCPU-hours."]}}